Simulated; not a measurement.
{"material": "β-AlIn₀.₂₅Ga₀.₇₅O₃/β-AlGaO₃ on β-AlGaO₃(−201)", "family": "junctions of β-Ga₂O₃'s alloys", "design": {"substrate": "beta-AlGaO3", "face": "-201", "first": "beta-AlIn0.25Ga0.75O3", "second": "beta-AlGaO3"}, "junction": "β-AlIn₀.₂₅Ga₀.₇₅O₃/β-AlGaO₃ on β-AlGaO₃(−201)", "structure": "β-gallia", "substrate": "β-AlGaO₃", "face": "(−201)", "method": {"program": "dft", "version": "0.2.0 for most permittivities and relaxations of superlattices", "settings": "PAW at 520 eV. Each layer is relaxed in r²SCAN as a strained bulk crystal. Its band edges are those of a dielectric-dependent hybrid, which is PBE0 with its share of exact exchange set once to the inverse of the layer's electronic permittivity in r²SCAN. r²SCAN adds the shifts from a finer k-mesh and from spin–orbit coupling. The potentials at the atoms of an r²SCAN superlattice line up the two layers, whose middles are held while the interfaces relax, and the barriers are the mean of its two interfaces'."}, "check_against_measurements": {"summary": "The barrier for electrons was compared with 10 measured junctions of β-(Al,Ga)₂O₃ on β-Ga₂O₃ (Bhuiyan et al., 2020, 2021 and 2023; Wakabayashi et al., 2018), each a valence offset from photoemission plus measured gaps, with up to 52% Al, which was rounded to eighths. Its mean error was 0.07 eV in a value and 0.12 eV in a change between two junctions, but nine of the ten come from one laboratory and are uncertain by 0.15 to 0.2 eV, and four are on (100), which isn't offered here since its calculated value depends by up to 0.2 eV on where the alloy's cell is cut. The barrier for holes, on which the type of alignment rests, failed its check, and the face's effect, alloys with In or more Al, other substrates and the gaps are unchecked.", "properties": {"barrier for electrons": {"bar": "met", "least_change_taken_as_resolved": "0.2 eV"}}, "failed": {"barrier for holes": "an error in a change of 0.133 eV, against a bar of 0.06 and 0.125 for predicting no change"}}, "warnings": "An alloy is one small ordered cell, the interfaces are undoped, and the atoms don't vibrate. Whether a layer could be grown, or would relax its strain, separate or take another structure, is untested.", "definitions": "The barrier for electrons is the second layer's conduction edge less the first's, and that for holes is the first's valence edge less the second's. Of the four methods, the last is the result, and the only one that the check against measurements speaks of. The substrate only sets the lattice in the plane. Strain is positive under tension, against a lattice that in an alloy is interpolated linearly between calculated ones.", "barriers_from_the_first_layer_into_the_second_eV": {"r²SCAN": {"electrons": 0.214, "holes": 0.202}, "HSE06": {"electrons": 0.237, "holes": 0.2}, "dielectric-dependent hybrid": {"electrons": 0.263, "holes": 0.223}, "that hybrid with spin–orbit coupling": {"electrons": 0.263, "holes": 0.223}}, "calculated_alignment": "straddling (type I)", "layers": [{"material": "β-AlIn₀.₂₅Ga₀.₇₅O₃", "is_an_ordered_model_of_an_alloy": true, "strains_along_the_cell_vectors_in_the_plane_percent": [-1.76, -1.56], "principal_strains_in_the_plane_percent": [-1.76, -1.56], "strain_along_the_growth_percent": 1.41, "mean_bonds_A": {"In–O": 2.119, "Al–O": 1.936, "Al–O in tetrahedra": 1.788, "Ga–O in tetrahedra": 1.833}, "electronic_permittivity_r2scan": 3.39, "share_of_exact_exchange": 0.295, "orbitals_of_the_edges_r2scan": {"valence": {"O 2p": 0.98, "Al 3p": 0.006}, "conduction": {"O 2s": 0.286, "O 2p": 0.097, "In 5s": 0.165, "In 5p": 0.005, "Al 3s": 0.128, "Al 3p": 0.008, "Ga 4s": 0.294, "Ga 4p": 0.015}}, "gap_eV": {"r²SCAN": 3.534, "HSE06": 4.646, "dielectric-dependent hybrid": 5.849, "that hybrid with spin–orbit coupling": 5.849}, "structure_before_relaxing_A": {"symbols": ["O", "O", "O", "O", "O", "O", "O", "O", "O", "O", "O", "O", "In", "Al", "Al", "Al", "Al", "Ga", "Ga", "Ga"], "cell": [[14.462054, 0.0, 0.0], [0.0, 2.974, 0.0], [3.440598, 0.0, 4.700395]], "positions": [[3.248545, 0.0, 1.019986], [10.479572, 1.487, 1.019986], [12.832747, 0.0, 1.034087], [5.60172, 1.487, 1.034087], [8.084937, 0.0, 1.245605], [15.315965, 1.487, 1.245605], [9.817715, 0.0, 3.454791], [2.586688, 1.487, 3.454791], [5.069906, 0.0, 3.666308], [12.300933, 1.487, 3.666308], [14.654107, 0.0, 3.68041], [7.42308, 1.487, 3.68041], [4.937742, 0.0, 0.028202], [12.168769, 1.487, 0.028202], [12.964911, 0.0, 4.672193], [5.733884, 1.487, 4.672193], [14.4851, 0.0, 1.809652], [7.254073, 1.487, 1.809652], [3.417553, 0.0, 2.890743], [10.64858, 1.487, 2.890743]]}, "structure_after_relaxing_A": {"symbols": ["O", "O", "O", "O", "O", "O", "O", "O", "O", "O", "O", "O", "In", "Al", "Al", "Al", "Al", "Ga", "Ga", "Ga"], "cell": [[14.462054, 0.0, 0.0], [0.0, 2.974, 0.0], [3.403988, 0.0, 4.719101]], "positions": [[3.044138, -0.0, 1.064624], [10.535357, 1.487, 0.916067], [12.818987, -0.0, 1.006122], [5.629117, 1.487, 1.27333], [8.202015, -0.0, 1.177316], [15.181158, 1.487, 1.297763], [9.950667, -0.0, 3.344239], [2.484746, 1.487, 3.506301], [4.918162, -0.0, 3.83388], [12.393086, 1.487, 3.691122], [14.640822, -0.0, 3.656959], [7.232248, 1.487, 3.672644], [4.961121, 0.0, 0.003132], [12.178773, 1.487, -0.027618], [13.020982, -0.0, 4.664083], [5.536468, 1.487, 4.779319], [14.401958, -0.0, 1.844751], [7.346728, 1.487, 1.828373], [3.348837, -0.0, 2.905273], [10.83505, 1.487, 2.753332]]}}, {"material": "β-AlGaO₃", "is_an_ordered_model_of_an_alloy": true, "strains_along_the_cell_vectors_in_the_plane_percent": [0.0, 0.0], "principal_strains_in_the_plane_percent": [0.0, 0.0], "strain_along_the_growth_percent": -0.14, "mean_bonds_A": {"Al–O": 1.932, "Ga–O in tetrahedra": 1.842}, "electronic_permittivity_r2scan": 3.34, "share_of_exact_exchange": 0.299, "orbitals_of_the_edges_r2scan": {"valence": {"O 2p": 0.981, "Ga 4p": 0.007}, "conduction": {"O 2s": 0.309, "O 2p": 0.058, "Al 3s": 0.198, "Ga 4s": 0.426, "Ga 4p": 0.007}}, "gap_eV": {"r²SCAN": 3.95, "HSE06": 5.083, "dielectric-dependent hybrid": 6.335, "that hybrid with spin–orbit coupling": 6.335}, "structure_before_relaxing_A": {"symbols": ["O", "O", "O", "O", "O", "O", "O", "O", "O", "O", "O", "O", "Al", "Al", "Al", "Al", "Ga", "Ga", "Ga", "Ga"], "cell": [[14.462054, 0.0, 0.0], [0.0, 2.974, 0.0], [3.370981, 0.0, 4.613706]], "positions": [[3.233438, 0.0, 1.001174], [10.464465, 1.487, 1.001174], [12.817431, 0.0, 1.015015], [5.586404, 1.487, 1.015015], [8.066489, 0.0, 1.222632], [15.297516, 1.487, 1.222632], [9.766546, 0.0, 3.391074], [2.535519, 1.487, 3.391074], [5.015604, 0.0, 3.598691], [12.246631, 1.487, 3.598691], [14.599597, 0.0, 3.612532], [7.36857, 1.487, 3.612532], [4.937324, 0.0, 0.027682], [12.168351, 1.487, 0.027682], [12.895711, 0.0, 4.586024], [5.664684, 1.487, 4.586024], [14.458297, 0.0, 1.776277], [7.22727, 1.487, 1.776277], [3.374738, 0.0, 2.837429], [10.605765, 1.487, 2.837429]]}, "structure_after_relaxing_A": {"symbols": ["O", "O", "O", "O", "O", "O", "O", "O", "O", "O", "O", "O", "Al", "Al", "Al", "Al", "Ga", "Ga", "Ga", "Ga"], "cell": [[14.462054, 0.0, 0.0], [0.0, 2.974, 0.0], [3.391193, 0.0, 4.607455]], "positions": [[3.250216, -0.0, 0.974133], [10.481243, 1.487, 0.974133], [12.80004, -0.0, 0.975283], [5.569013, 1.487, 0.975283], [8.118379, -0.0, 1.18213], [15.349406, 1.487, 1.18213], [9.734869, 0.0, 3.425325], [2.503841, 1.487, 3.425325], [5.053207, -0.0, 3.632172], [12.284234, 1.487, 3.632172], [14.603032, -0.0, 3.633322], [7.372004, 1.487, 3.633322], [4.919969, -0.0, 0.009762], [12.150996, 1.487, 0.009762], [12.933278, -0.0, 4.597693], [5.702251, 1.487, 4.597693], [14.450998, -0.0, 1.769082], [7.21997, 1.487, 1.769082], [3.40225, -0.0, 2.838372], [10.633277, 1.487, 2.838372]]}}], "superlattice": {"thicknesses_A": {"β-AlGaO₃": 13.8, "β-AlIn₀.₂₅Ga₀.₇₅O₃": 14.2}, "atoms_held": [1, 4, 7, 10, 13, 16, 19, 22, 25, 28, 31, 34, 37, 40, 43, 46, 49, 52, 55, 58, 61, 64, 67, 70, 73, 76, 79, 82, 85, 88, 91, 94, 97, 100, 103, 106, 109, 112, 115, 118], "structure_before_relaxing_A": {"symbols": ["O", "O", "O", "O", "O", "O", "O", "O", "O", "O", "O", "O", "O", "O", "O", "O", "O", "O", "O", "O", "O", "O", "O", "O", "O", "O", "O", "O", "O", "O", "O", "O", "O", "O", "O", "O", "Al", "Al", "Al", "Al", "Al", "Al", "Al", "Al", "Al", "Al", "Al", "Al", "Ga", "Ga", "Ga", "Ga", "Ga", "Ga", "Ga", "Ga", "Ga", "Ga", "Ga", "Ga", "O", "O", "O", "O", "O", "O", "O", "O", "O", "O", "O", "O", "O", "O", "O", "O", "O", "O", "O", "O", "O", "O", "O", "O", "O", "O", "O", "O", "O", "O", "O", "O", "O", "O", "O", "O", "In", "In", "In", "Al", "Al", "Al", "Al", "Al", "Al", "Al", "Al", "Al", "Al", "Al", "Al", "Ga", "Ga", "Ga", "Ga", "Ga", "Ga", "Ga", "Ga", "Ga"], "cell": [[14.462054, 0.0, 0.0], [0.0, 2.974, 0.0], [5.923489, 0.0, 27.979668]], "positions": [[3.250216, 0.0, 0.974133], [6.641409, 0.0, 5.581588], [10.032602, 0.0, 10.189043], [10.481243, 1.487, 0.974133], [13.872436, 1.487, 5.581588], [2.801575, 1.487, 10.189043], [12.80004, 0.0, 0.975283], [1.729179, 0.0, 5.582738], [5.120372, 0.0, 10.190193], [5.569013, 1.487, 0.975283], [8.960206, 1.487, 5.582738], [12.351399, 1.487, 10.190193], [8.118379, 0.0, 1.18213], [11.509572, 0.0, 5.789585], [14.900765, 0.0, 10.39704], [0.887352, 1.487, 1.18213], [4.278545, 1.487, 5.789585], [7.669738, 1.487, 10.39704], [9.734869, 0.0, 3.425325], [13.126062, 0.0, 8.03278], [16.517255, 0.0, 12.640235], [2.503841, 1.487, 3.425325], [5.895034, 1.487, 8.03278], [9.286227, 1.487, 12.640235], [5.053207, 0.0, 3.632172], [8.4444, 0.0, 8.239627], [11.835593, 0.0, 12.847082], [12.284234, 1.487, 3.632172], [15.675427, 1.487, 8.239627], [4.604566, 1.487, 12.847082], [14.603032, 0.0, 3.633322], [3.532171, 0.0, 8.240777], [6.923364, 0.0, 12.848232], [7.372004, 1.487, 3.633322], [10.763197, 1.487, 8.240777], [14.15439, 1.487, 12.848232], [4.919969, 0.0, 0.009762], [8.311162, 0.0, 4.617217], [11.702355, 0.0, 9.224672], [12.150996, 1.487, 0.009762], [1.080135, 1.487, 4.617217], [4.471328, 1.487, 9.224672], [12.933278, 0.0, 4.597693], [16.324471, 0.0, 9.205148], [5.25361, 0.0, 13.812603], [5.702251, 1.487, 4.597693], [9.093444, 1.487, 9.205148], [12.484637, 1.487, 13.812603], [14.450998, 0.0, 1.769082], [3.380137, 0.0, 6.376537], [6.77133, 0.0, 10.983992], [7.21997, 1.487, 1.769082], [10.611163, 1.487, 6.376537], [14.002356, 1.487, 10.983992], [3.40225, 0.0, 2.838372], [6.793443, 0.0, 7.445827], [10.184636, 0.0, 12.053282], [10.633277, 1.487, 2.838372], [14.02447, 1.487, 7.445827], [2.953609, 1.487, 12.053282], [13.217717, 0.0, 14.886989], [16.621705, 0.0, 19.60609], [5.563639, 0.0, 24.325191], [6.246882, 1.487, 14.738432], [9.65087, 1.487, 19.457533], [13.054858, 1.487, 24.176634], [8.530512, 0.0, 14.828487], [11.9345, 0.0, 19.547588], [15.338488, 0.0, 24.266689], [15.802696, 1.487, 15.095695], [4.74463, 1.487, 19.814796], [8.148618, 1.487, 24.533897], [3.91354, 0.0, 14.999681], [7.317528, 0.0, 19.718782], [10.721516, 0.0, 24.437883], [10.892683, 1.487, 15.120128], [14.296671, 1.487, 19.839229], [17.700659, 1.487, 24.55833], [5.662192, 0.0, 17.166604], [9.06618, 0.0, 21.885705], [12.470168, 0.0, 26.604806], [12.658325, 1.487, 17.328666], [16.062313, 1.487, 22.047767], [19.466301, 1.487, 26.766868], [15.091741, 0.0, 17.656245], [18.495729, 0.0, 22.375346], [7.437663, 0.0, 27.094447], [8.104611, 1.487, 17.513487], [11.508599, 1.487, 22.232588], [14.912587, 1.487, 26.951689], [10.352347, 0.0, 17.479324], [13.756335, 0.0, 22.198425], [17.160323, 0.0, 26.917526], [17.405827, 1.487, 17.495009], [6.347761, 1.487, 22.21411], [9.751749, 1.487, 26.933211], [15.1347, 0.0, 13.825497], [4.076634, 0.0, 18.544598], [7.480622, 0.0, 23.263699], [7.890298, 1.487, 13.794747], [11.294286, 1.487, 18.513848], [14.698274, 1.487, 23.232949], [8.732507, 0.0, 18.486448], [12.136495, 0.0, 23.205549], [15.540483, 0.0, 27.92465], [15.710047, 1.487, 18.601684], [19.114035, 1.487, 23.320785], [2.13248, 1.487, 0.060218], [10.113483, 0.0, 15.667116], [13.517471, 0.0, 20.386217], [16.921459, 0.0, 25.105318], [17.520307, 1.487, 15.650738], [6.462241, 1.487, 20.369839], [9.866229, 1.487, 25.08894], [13.522416, 0.0, 16.727638], [16.926404, 0.0, 21.446739], [5.868338, 0.0, 26.16584], [6.546575, 1.487, 16.575697], [9.950563, 1.487, 21.294798], [13.354551, 1.487, 26.013899]]}, "structure_after_relaxing_A": {"symbols": ["O", "O", "O", "O", "O", "O", "O", "O", "O", "O", "O", "O", "O", "O", "O", "O", "O", "O", "O", "O", "O", "O", "O", "O", "O", "O", "O", "O", "O", "O", "O", "O", "O", "O", "O", "O", "Al", "Al", "Al", "Al", "Al", "Al", "Al", "Al", "Al", "Al", "Al", "Al", "Ga", "Ga", "Ga", "Ga", "Ga", "Ga", "Ga", "Ga", "Ga", "Ga", "Ga", "Ga", "O", "O", "O", "O", "O", "O", "O", "O", "O", "O", "O", "O", "O", "O", "O", "O", "O", "O", "O", "O", "O", "O", "O", "O", "O", "O", "O", "O", "O", "O", "O", "O", "O", "O", "O", "O", "In", "In", "In", "Al", "Al", "Al", "Al", "Al", "Al", "Al", "Al", "Al", "Al", "Al", "Al", "Ga", "Ga", "Ga", "Ga", "Ga", "Ga", "Ga", "Ga", "Ga"], "cell": [[14.462054, 0.0, 0.0], [0.0, 2.974, 0.0], [5.923489, 0.0, 27.979668]], "positions": [[3.255831, 0.0, 0.948342], [6.641409, 0.0, 5.581588], [10.021891, 0.0, 10.180385], [10.460905, 1.487, 0.924048], [13.872436, 1.487, 5.581588], [2.815603, 1.487, 10.144861], [12.765, 0.0, 0.935528], [1.729179, 0.0, 5.582738], [5.108176, 0.0, 10.213102], [5.593586, 1.487, 0.942873], [8.960206, 1.487, 5.582738], [12.322232, 1.487, 10.175117], [8.12228, 0.0, 1.150733], [11.509572, 0.0, 5.789585], [14.909387, 0.0, 10.419223], [0.875029, 1.487, 1.184321], [4.278545, 1.487, 5.789585], [7.6578, 1.487, 10.388098], [9.732418, 0.0, 3.405942], [13.126062, 0.0, 8.03278], [16.751784, 0.0, 12.551194], [2.505037, 1.487, 3.422809], [5.895034, 1.487, 8.03278], [9.268352, 1.487, 12.623648], [5.043742, 0.0, 3.623701], [8.4444, 0.0, 8.239627], [11.711716, 0.0, 12.94546], [12.270355, 1.487, 3.620966], [15.675427, 1.487, 8.239627], [4.741517, 1.487, 12.857996], [14.592295, 0.0, 3.623576], [3.532171, 0.0, 8.240777], [6.997516, 0.0, 12.863731], [7.370366, 1.487, 3.6243], [10.763197, 1.487, 8.240777], [13.949015, 1.487, 12.791354], [4.935194, 0.0, -0.013577], [8.311162, 0.0, 4.617217], [11.685694, 0.0, 9.205189], [12.116321, 1.487, -0.051221], [1.080135, 1.487, 4.617217], [4.472061, 1.487, 9.19828], [12.928238, 0.0, 4.581236], [16.324471, 0.0, 9.205148], [5.352236, 0.0, 13.837519], [5.695344, 1.487, 4.582106], [9.093444, 1.487, 9.205148], [12.319445, 1.487, 13.912205], [14.419665, 0.0, 1.743751], [3.380137, 0.0, 6.376537], [6.775953, 0.0, 11.00682], [7.236054, 1.487, 1.752081], [10.611163, 1.487, 6.376537], [13.969021, 1.487, 10.940867], [3.391296, 0.0, 2.814227], [6.793443, 0.0, 7.445827], [10.145492, 0.0, 12.039055], [10.627269, 1.487, 2.795779], [14.02447, 1.487, 7.445827], [3.160496, 1.487, 11.964432], [13.214356, 0.0, 14.909367], [16.621705, 0.0, 19.60609], [5.575178, 0.0, 24.333672], [6.274207, 1.487, 14.795566], [9.65087, 1.487, 19.457533], [13.043544, 1.487, 24.224581], [8.567852, 0.0, 14.865817], [11.9345, 0.0, 19.547588], [15.353186, 0.0, 24.243168], [15.784908, 1.487, 15.097819], [4.74463, 1.487, 19.814796], [8.189167, 1.487, 24.543118], [3.921741, 0.0, 15.043805], [7.317528, 0.0, 19.718782], [10.723448, 0.0, 24.427521], [10.907012, 1.487, 15.130768], [14.296671, 1.487, 19.839229], [17.710102, 1.487, 24.566225], [5.674287, 0.0, 17.200678], [9.06618, 0.0, 21.885705], [12.258573, 0.0, 26.709963], [12.659715, 1.487, 17.3322], [16.062313, 1.487, 22.047767], [19.474377, 1.487, 26.77935], [15.100604, 0.0, 17.661892], [18.495729, 0.0, 22.375346], [7.540604, 0.0, 27.01094], [8.125035, 1.487, 17.524561], [11.508599, 1.487, 22.232588], [14.789601, 1.487, 26.946852], [10.364863, 0.0, 17.492072], [13.756335, 0.0, 22.198425], [17.088716, 0.0, 26.906181], [17.401271, 1.487, 17.502219], [6.347761, 1.487, 22.21411], [9.929994, 1.487, 26.986182], [15.107581, 0.0, 13.825606], [4.076634, 0.0, 18.544598], [7.49342, 0.0, 23.281903], [7.928527, 1.487, 13.858311], [11.294286, 1.487, 18.513848], [14.70095, 1.487, 23.25852], [8.739516, 0.0, 18.504043], [12.136495, 0.0, 23.205549], [15.44898, 0.0, 27.909574], [15.715882, 1.487, 18.614027], [19.114035, 1.487, 23.320785], [2.287857, 1.487, -0.042483], [10.142602, 0.0, 15.694971], [13.517471, 0.0, 20.386217], [16.914826, 0.0, 25.088067], [17.499759, 1.487, 15.660747], [6.462241, 1.487, 20.369839], [9.905319, 1.487, 25.125297], [13.532456, 0.0, 16.747323], [16.926404, 0.0, 21.446739], [5.896037, 0.0, 26.180592], [6.554548, 1.487, 16.625498], [9.950563, 1.487, 21.294798], [13.164859, 1.487, 26.104762]]}}, "run_times": ["r²SCAN relaxation of a strained layer in the DFT code (20 atoms): 33 s on 16 vCPUs (AMD EPYC).", "r²SCAN bands and permittivity of a strained layer in the DFT code (20 atoms): 39 s on 16 vCPUs (AMD EPYC).", "r²SCAN, HSE06, dielectric-dependent hybrid and spin–orbit levels of a strained layer in the DFT code (20 atoms): 66 s on 16 vCPUs (Intel Xeon).", "r²SCAN relaxation of a strained layer in the DFT code (20 atoms): 27 s on 16 vCPUs (Intel Xeon).", "r²SCAN bands and permittivity of a strained layer in the DFT code (20 atoms): 112 s on 16 vCPUs (AMD EPYC).", "r²SCAN, HSE06, dielectric-dependent hybrid and spin–orbit levels of a strained layer in the DFT code (20 atoms): 102 s on 16 vCPUs (AMD EPYC).", "r²SCAN relaxation of the superlattice (120 atoms): 47 s on 16 vCPUs (AMD EPYC)."]}